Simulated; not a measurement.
{"formula": "Pd12CuAu3", "space_group": "P4/mmm", "property": "Bader charges", "method": {"name": "r²SCAN, with Bader's analysis of the density", "program": "our DFT code", "known_error": "In our tests on over 100 crystals, our DFT code's and VASP's mean charges of an element differed by 0.01 e in the median, and by about 0.3 e at most, in perchlorates, where our DFT code's match a calculation with all the electrons."}, "notes": ["Sites are numbered by element in the order of the structure's list, and are given only where an element's atoms differ by 0.05 e or more.", "A Bader charge is not an oxidation state: in a salt it's usually smaller, and in an alloy it also counts how the atoms share the space.", "Our own script averages the atoms' charges, and gives any maximum of the density on a bond between two like atoms of a non-metal or metalloid to those atoms.", "Electrons between the atoms, as in an electride, count as an atom's unless the density has a maximum there.", "The values leave out spin–orbit coupling."], "caution": "The crystal's structure or ground state is in some doubt; see the notes after the results.", "structure": {"cell": {"a": 3.937, "c": 15.696}, "sites": [["Pd", "1a", 0, 0, 0], ["Pd", "1b", 0, 0, 0.5], ["Pd", "2g", 0, 0, 0.2445], ["Pd", "4i", 0, 0.5, 0.1171], ["Pd", "4i", 0, 0.5, 0.3724], ["Cu", "1c", 0.5, 0.5, 0], ["Au", "1d", 0.5, 0.5, 0.5], ["Au", "2h", 0.5, 0.5, 0.245]], "relaxed_in": "r²SCAN", "starting_structure": "a calculated one from the Alexandria database"}, "values": {"mean_charges_e": {"Pd": 0.01, "Cu": 0.31, "Au": -0.16}, "charges_of_unlike_sites_e": {"Pd1": -0.06, "Pd2": 0.05, "Pd3": 0.04, "Pd4": -0.03, "Pd5": 0.05}, "mean_basin_volumes_Å3": {"Pd": 15.1, "Cu": 11.2, "Au": 17.1}}, "ground_state": {"method": "r²SCAN", "program": "our DFT code", "energy_above_hull_meV_per_atom": 1, "magnetic_order": "ferromagnetic", "kind_of_order_is_decided_in_this_method": false}, "notes_on_the_results": {"notes": ["The remaining notes are on the crystal's structure and ground state.", "The magnetic order is undecided, since the lowest states are too close to rank with confidence. DFT often gives a metal weak moments that the real one lacks, so this one's may not be real."]}, "run_times": {"this_property": ["Our DFT code, r²SCAN single point with Bader charges (16 atoms, 864 k-points, spin-polarised): 2.5 min on 16 vCPUs (Intel Xeon)."]}}